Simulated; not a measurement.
{"formula": "Rb2CrCl5·H2O", "space_group": "Pnma", "property": "band gap", "method": {"name": "HSE06, without phonons or spin–orbit coupling", "program": "dft", "known_error": "In our tests on 44 magnetic insulators of 3d metals, HSE06 missed the measured gap, mostly an edge of absorption, by 0.7 eV on average, and was usually too wide."}, "notes": ["Excitations within a partly filled d shell can absorb light far below this gap.", "The remaining notes are on the crystal's structure and ground state.", "r²SCAN+U can choose the wrong magnetic order, or give one to a crystal that really has none."], "values": {"band_gap_eV": 4.24, "gap_type": "direct", "valence_top_at": "Γ", "conduction_bottom_at": "Γ", "least_direct_gap_eV": 4.24, "sizes_of_the_largest_moments_within_atomic_spheres_μB": {"Cr": 2.55}}, "structure": {"cell": {"a": 13.842, "b": 9.562, "c": 7.464}, "sites": [["Rb", "8d", 0.1493, 0.0019, 0.1391], ["Cr", "4c", 0.3963, 0.25, 0.1944], ["O", "4c", 0.0188, 0.25, 0.4561], ["H", "8d", 0.0351, 0.1674, 0.5269], ["Cl", "4c", 0.2585, 0.25, 0.3762], ["Cl", "4c", 0.2989, 0.25, 0.9351], ["Cl", "4c", 0.4925, 0.25, 0.4567], ["Cl", "8d", 0.0973, 0.5025, 0.6888]], "relaxed_in": "r²SCAN+U (U = 1 eV on Cr)", "starting_structure": "a measured one from the Crystallography Open Database"}, "ground_state": {"method": "r²SCAN+U", "program": "dft", "energy_above_hull_meV_per_atom": 0, "band_gap_eV": 3.08, "magnetic_order": "antiferromagnetic"}, "run_times": {"this_property": ["HSE06 single point with band energies (44 atoms, 8 k-points, bands at 4 k-points, spin-polarised): 88 s on 32 vCPUs (AMD EPYC)."]}}